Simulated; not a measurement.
{"formula": "Na2BiF6", "space_group": "P4_2/mnm", "property": "refractive index and optical absorption", "method": {"name": "r²SCAN by independent particles, moved to HSE06's gap, without excitons, local fields, phonons or spin–orbit coupling", "program": "dft", "known_error": "We have no test on magnets, and in our tests on 54 other crystals with direct gaps over 1.2 eV, it missed the refractive index measured below the gap by 3% on average."}, "notes": ["The onsets share the error of HSE06's gap. We have no test on such magnets, and in our tests on 44 magnetic insulators of 3d metals HSE06 missed the measured gap by 0.7 eV on average.", "The remaining notes are on the crystal's structure and ground state.", "r²SCAN can choose the wrong magnetic order, or give one to a crystal that really has none."], "caution": "Some of these results are doubtful; see the notes after them.", "values": {"refractive_index_at_long_wavelengths": 1.63, "electronic_permittivity": 2.67, "refractive_index_at_589_nm": 1.41, "refractive_index_at_589_nm_by_polarisation": {"across c": 1.36, "along c": 1.53}, "birefringence_at_long_wavelengths": 0.044, "birefringence_at_589_nm": 0.199, "abbe_number": null, "onset_of_direct_absorption_at_1_per_μm_eV": 1.47, "onset_above_band_gap_eV": 0.03, "onset_of_direct_absorption_at_10_per_μm_eV": 1.6, "direct_absorption_at_589_nm_per_μm": 0, "efficiency_of_an_ideal_solar_cell_0.5_μm_thick_by_direct_absorption_percent": 11.4}, "structure": {"cell": {"a": 5.161, "c": 10.442}, "sites": [["Na", "4e", 0, 0, 0.3349], ["Bi", "2a", 0, 0, 0], ["F", "4f", 0.2933, 0.2933, 0], ["F", "8j", 0.3086, 0.3086, 0.3449]], "relaxed_in": "r²SCAN", "starting_structure": "a calculated one from the Open Quantum Materials Database"}, "ground_state": {"method": "r²SCAN", "program": "dft", "energy_above_hull_meV_per_atom": 60, "magnetic_order": "antiferromagnetic"}, "notes_on_the_results": {"notes": ["Every transition is moved up by 0.90 eV, which makes the least direct gap 1.47 eV, as in HSE06. The band gap in HSE06 is 1.44 eV, and without phonons nothing is absorbed between the two.", "The figures along and across the crystal's axes are averaged over magnetic domains, but a difference between polarisations, such as a birefringence, is a single domain's, and may come mostly from its magnetic order.", "The transition across r²SCAN's least direct gap is weak: its Kane energy 2|p|²/m is 0.01 eV, as a mean over polarisations (0.02 across c and 0.00 along c). No transition at that point up to 3.0 eV higher has a mean Kane energy of 1 eV.", "The polarisations' onsets lie close together: their spread, from where one reaches 1 per μm to where all do, is 0.01 eV.", "The mean index rises by 0.3073 from 656 to 486 nm, for an Abbe number of 1.4, which doesn't count, since the crystal absorbs at or near those wavelengths.", "The mean indices, the absorption, its onsets and the efficiency are from n and k averaged over the three principal polarisations, whose permittivities are the eigenvalues of the complex tensor. The electronic permittivity is the mean of those eigenvalues in the static limit, and so needn't be the mean index squared. At 589 nm the three polarisations have indices of 1.33, 1.38 and 1.53. The calculated state has less symmetry than the space group, so the principal polarisations aren't those that the space group singles out, and this spectrum is that of one domain. A figure across c is from ε averaged over that plane.", "Sunlight (AM1.5G) offers 31.3 mA/cm² above the band gap of 1.44 eV, of which a film 500 nm thick on a mirror, with no reflection at its front, absorbs 11.1. With only the radiative loss of a perfect absorber with that gap, a film's efficiency would be 11.4%. That is as uncertain as the absorption near the edge.", "The shift exceeds the gap that it corrects, so the strength of the absorption near the edge is uncertain. Where that absorption is strong, the index is uncertain too, even at long wavelengths. In a magnet one shift for all transitions is crude, and those within an ion's own shell, which colour many such crystals, are missing. If p, d or f levels of Bi form a band edge, spin–orbit coupling mixes them, which can brighten a weak or forbidden transition, though not one that parity forbids.", "The order of its spins splits polarisations that the given structure makes alike, so the spread of the onsets is unsure, and the birefringence may owe something to that order.", "The remaining notes are on the crystal's structure and ground state.", "Each spin is spread over several atoms or lies between them. The spin density's absolute value adds up to 1.08 μB per formula unit, and the moments within atomic spheres, without their signs, to 0.85. The state that counts as parallel spins has a net moment of 1.00 μB per formula unit.", "The ground state's band edges weren't searched for again with spin–orbit coupling, so its gap with that may be too wide.", "Where a spin is spread over several atoms, as here, the gap in r²SCAN was typically about half of HSE06's in our tests.", "By the formula's charges, its Bi has a partly filled s shell, so in the real crystal those ions may split into two valences, and have no moments. In our tests the lowest forms of BaBiO₃, SrBiO₃ and BiO₂ had two Bi sites and no moments."]}, "run_times": {"this_property": ["HSE06 single point with band energies (36 atoms, 12 k-points, bands at 5 k-points, spin-polarised): 2.6 min on 16 vCPUs (Intel Xeon).", "r²SCAN single point with independent-particle optics (36 atoms, 72 k-points, 115 empty bands, k·p interpolation between the k-points, spin-polarised): 41 min on 16 vCPUs (Intel Xeon).", "r²SCAN single point with independent-particle optics (36 atoms, 72 k-points, 1 k-point for the optics, 47 empty bands, spin-polarised): 4.8 min on 4 vCPUs (Intel Xeon).", "Together these used 12 vCPU-hours."]}}